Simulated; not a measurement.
{"formula": "NaTi2(P2O7)2", "space_group": "P1", "property": "refractive index and optical absorption", "method": {"name": "r²SCAN+U by independent particles, moved to HSE06's gap, without excitons, local fields, phonons or spin–orbit coupling", "program": "dft", "known_error": "We have no test on magnets, and in our tests on 54 other crystals with direct gaps over 1.2 eV, it missed the refractive index measured below the gap by 3% on average."}, "notes": ["HSE06 can hold up moments and open a false gap in a compound that is really a metal, as many with one d electron or a mixed valence are.", "The onsets share the error of HSE06's gap. In our tests on seven magnetic oxides of Ti or V, HSE06's gap was 0.9 to 2.2 eV wider than the measured one.", "Coordinates of k are in the reciprocal axes of the conventional cell.", "The remaining notes are on the crystal's structure and ground state.", "r²SCAN+U can choose the wrong magnetic order, or give one to a crystal that really has none.", "A U can give moments to a compound with one d electron that really has none, as it does the metal SrVO₃, and VO₂, whose ions really pair."], "caution": "Some of these results are doubtful; see the notes after them.", "structure": {"cell": {"a": 4.885, "b": 6.916, "c": 8.134, "alpha": 90.68, "beta": 94.17, "gamma": 105.15}, "sites": [["Na", "1a", -0.0942, 0.0102, -0.026], ["Ti", "1a", 0.0663, 0.0063, 0.4898], ["Ti", "1a", 0.5605, 0.5031, 0.9918], ["P", "1a", 0.0597, 0.3801, 0.2351], ["P", "1a", 0.0657, 0.6355, 0.7478], ["P", "1a", 0.4463, 0.7729, 0.2937], ["P", "1a", 0.6861, 0.2437, 0.6863], ["O", "1a", 0.1545, 0.8103, 0.6347], ["O", "1a", 0.2047, 0.3225, 0.0905], ["O", "1a", 0.2426, 0.9049, 0.3092], ["O", "1a", 0.2831, 0.5517, 0.3445], ["O", "1a", 0.3156, 0.5563, 0.8035], ["O", "1a", 0.4298, 0.1868, 0.562], ["O", "1a", 0.5275, 0.7634, 0.118], ["O", "1a", 0.6167, 0.2531, 0.8645], ["O", "1a", 0.6997, 0.8293, 0.4207], ["O", "1a", 0.8065, 0.4576, 0.1828], ["O", "1a", 0.849, 0.4636, 0.6338], ["O", "1a", 0.8864, 0.108, 0.6739], ["O", "1a", 0.9085, 0.6888, 0.8885], ["O", "1a", 0.9749, 0.2054, 0.349]], "relaxed_in": "r²SCAN+U (U = 1.4 eV on Ti)", "starting_structure": "a calculated one from the Materials Project"}, "values": {"refractive_index_at_long_wavelengths": 1.72, "electronic_permittivity": 2.97, "refractive_index_at_589_nm": 1.68, "refractive_index_at_589_nm_by_polarisation": {"at 40° from c": 1.6, "at 37° from b": 1.66, "at 35° from a": 1.76}, "birefringence_at_long_wavelengths": 0.05, "birefringence_at_589_nm": 0.154, "abbe_number": null, "onset_of_direct_absorption_at_1_per_μm_eV": 1.96, "onset_above_band_gap_eV": 0.15, "onset_of_direct_absorption_at_10_per_μm_eV": 4.64, "direct_absorption_at_589_nm_per_μm": 0.71, "efficiency_of_an_ideal_solar_cell_0.5_μm_thick_by_direct_absorption_percent": 5.2}, "ground_state": {"method": "r²SCAN+U", "program": "dft", "energy_above_hull_meV_per_atom": 0, "magnetic_order": "ferromagnetic", "kind_of_order_is_decided_in_this_method": false}, "notes_on_the_results": {"notes": ["Every transition is moved up by 0.93 eV, which makes the least direct gap 1.81 eV, as in HSE06. That is also its band gap.", "The transition across r²SCAN+U's least direct gap, at the zone-boundary point k = (0, 0.5, 0), is forbidden or nearly so: its Kane energy 2|p|²/m is under 0.01 eV. No transition at that point up to 3.0 eV higher has a mean Kane energy of 1 eV.", "Some polarisation reaches 1 per μm at 1.95 eV, but from 2.11 to 4.02 eV none does, and only at 4.63 eV do they all. The first polarisation lies at 17° from c and the last at 20° from a, 51° apart. In between, the strongest absorption falls back to 0.00 per μm, at 2.42 eV.", "Up to 9 eV, the mean ε₂, smoothed by 0.1 eV, has peaks of 0.22 at 2.0 eV, 1.9 at 5.1 eV, 1.8 at 6.9 eV and 1.6 at 8.5 eV.", "Light of 589 nm lies above the direct gap, so the index there is the real part of a complex one, which we haven't tested and which can change fast with the wavelength. The mean index doesn't rise from 656 nm to 486, where it is 1.79 and 1.76, so it has no Abbe number.", "Sunlight (AM1.5G) offers 19.2 mA/cm² above the band gap of 1.81 eV, of which a film 500 nm thick on a mirror, with no reflection at its front, absorbs 3.9. With only the radiative loss of a perfect absorber with that gap, a film's efficiency would be 5.2%. That is as uncertain as the absorption near the edge.", "The shift exceeds the gap that it corrects, so the strength of the absorption near the edge is uncertain. Where that absorption is strong, the index is uncertain too, even at long wavelengths. In a magnet one shift for all transitions is crude, and those within an ion's own shell, which colour many such crystals, are missing.", "A weaker band lies below the main absorption, and the onset at 1 per μm may be either's.", "The remaining notes are on the crystal's structure and ground state.", "The crystal's relaxation moved far from the starting structure.", "The magnetic order is undecided, since the lowest states are too close to rank with confidence.", "The gap depends on the order: in r²SCAN+U and on the same k-points, another state, with opposed spins and no net moment, has a gap that is 0.06 eV wider."]}, "run_times": {"this_property": ["HSE06 single point with band energies (21 atoms, 30 k-points, bands at 6 k-points, spin-polarised): 74 s on 16 vCPUs (Intel Xeon).", "r²SCAN+U single point with independent-particle optics (21 atoms, 160 k-points, 138 bands, k·p interpolation between the k-points, spin-polarised): 3.6 min on 16 vCPUs (Intel Xeon).", "r²SCAN+U single point with independent-particle optics (21 atoms, 160 k-points, 1 k-point for the optics, 37 empty bands, spin-polarised): 2.3 min on 16 vCPUs (Intel Xeon).", "Together these used 1.9 vCPU-hours."]}}